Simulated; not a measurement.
{"formula": "RhSb3", "space_group": "Im-3", "property": "relaxed structure and ground state", "method": {"name": "rVV10", "program": "VASP 6.6.1", "in_general": "The crystal is relaxed with density functional theory in VASP, a plane-wave PAW code, using rVV10, a nonlocal van der Waals functional, with spin. DFT starts from a learned potential's guess (PET-MAD or PET-OMat) where that lies near the starting structure, and from the starting structure too where the guess goes far. A few collinear magnetic orders are tried wherever a moment survives, and the relaxation keeps the starting symmetry unless such an order lowers it. All this is at 0 K, for perfectly ordered crystals, without zero-point energy, spin–orbit coupling or a Hubbard U. VASP gives the energies, forces and stresses, and our own optimiser moves the atoms and the cell, with the stress corrected for the finite cutoff."}, "values": {"volume_Å3_per_atom": 26.62, "density_g_per_cm3": 7.3, "formation_energy_eV_per_atom": -0.312, "band_gap_eV": 0.0, "magnetic_order": "none"}, "structure": {"cell": {"a": 9.479}, "sites": [["Rh", "8c", 0.25, 0.25, 0.25], ["Sb", "24g", 0, 0.1541, 0.3394]], "relaxed_in": "rVV10", "starting_structure": "a measured one from the Crystallography Open Database", "before_relaxation": {"space_group": "Im-3", "cell": {"a": 9.232}, "sites": [["Rh", "8c", 0.25, 0.25, 0.25], ["Sb", "24g", 0, 0.1517, 0.342]]}}, "measured": ["Measured at an unlisted temperature: a = 9.232 Å (Acta Chemica Scandinavica A 28, 99, 1974; COD 9015265). The relaxed volume is 8.2% larger. In the measured cell, the relaxed fractional coordinates put every atom within 0.04 Å of its measured place."], "notes_on_the_results": {"notes": ["Relaxed RhSb₃: space group Im-3, 16 atoms in the primitive cell, 26.62 Å³ per atom, 7.30 g/cm³", "Neighbours: Rh has 6 Sb at 2.68 Å [octahedron, angles 85 to 95°]. Sb has 2 Rh at 2.68 Å and 2 Sb at 2.92 and 3.04 Å.", "Formation energy: −0.312 eV per atom, from fcc Rh (space group Fm-3m) and rhombohedral Sb (space group R-3m).", "Magnetism: no moments survive from a start with parallel spins.", "Band gap (rVV10): none, or under 0.05 eV, as the valence and conduction bands touch or nearly do. The density of states at the Fermi level, averaged over about 0.1 eV, is under 0.02 per eV per atom."]}, "run_times": {"this_calculation": ["VASP, rVV10 single point, 2 runs (16 atoms): 2.1 min (3×3×3 k-mesh, spin-polarised, light settings) and 2.9 min (5×5×5 k-mesh) on 32 vCPUs.", "The learned potential PET-OMat, finite-difference Hessian to precondition DFT's relaxation (16 atoms): 11 s on 4 vCPUs (AMD EPYC).", "VASP, rVV10 relaxation (16 atoms, 4×4×4 k-mesh, 3 steps): 5.6 min on 32 vCPUs (AMD EPYC).", "VASP, rVV10 single point with band energies (16 atoms, 5×5×5 k-mesh, bands at 81 k-points): 13 min on 32 vCPUs (Intel Xeon).", "Together these used 13 vCPU-hours."]}}